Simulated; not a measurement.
{"formula": "ScMg2Sb", "space_group": "P4/mmm", "property": "magnetic moments under pressure", "method": {"name": "r²SCAN, from cells of slightly less and more volume with the shape and atoms relaxed, at 0 K", "program": "our DFT code", "known_error": "In our tests of r²SCAN on three strongly magnetic metals, the net moment's fall with pressure was within 12% of the measured one in two of them, but three times too small in YFe₂, and in 29 crystals whose d ln m/d ln V was 1 or more, another meta-GGA found no magnetic order in half, and typically differed by a factor of two in the rest."}, "notes": ["The values leave out spin–orbit coupling."], "caution": "The crystal's structure or ground state is in some doubt; see the notes after the results.", "values": {"log_moment_slope_with_log_volume": 2.88, "hydrostatic_bulk_modulus_GPa": 56.8}, "structure": {"cell": {"a": 4.371, "c": 4.538}, "sites": [["Sc", "1a", 0, 0, 0], ["Mg", "2e", 0, 0.5, 0.5], ["Sb", "1c", 0.5, 0.5, 0]], "relaxed_in": "r²SCAN", "starting_structure": "a calculated one from the Alexandria database"}, "ground_state": {"method": "r²SCAN", "program": "our DFT code", "energy_above_hull_meV_per_atom": 148, "magnetic_order": "antiferromagnetic", "kind_of_order_is_decided_in_this_method": false}, "repeats": [{"of": "a calculation under pressure", "report": ["This is VASP's calculation of the response to pressure, in r²SCAN, after the crystal was relaxed again.", "Under pressure: with 2% less and more volume (steps of 0.02 in ln V), and the shape and atoms relaxed, in the same magnetic order, the pressure changes by +1.18 and −1.13 GPa, which is a bulk modulus of 57.8 GPa.", "The integral of the spin density's size, which is 0.16 μB per atom, changes by −6.58% when squeezed and by +6.02% when stretched, so d ln m/d ln V is 3.15.", "To allow for noise, this repeat takes a kink 1.5 times as large as a first run would. It may leave a strained cell's shape less fully relaxed."], "run_times": {"this_calculation": ["The learned potential PET-OMat, finite-difference Hessian to precondition DFT's relaxation, 6 runs (8 atoms): 1 to 10 s each on 4 vCPUs, summing to 17 s."]}}], "notes_on_the_results": {"notes": ["With 2% less and more volume (steps of 0.02 in ln V), and the shape and atoms relaxed, in the same magnetic order, the pressure changes by +1.17 and −1.10 GPa, which is a bulk modulus of 56.8 GPa. Each 1% of volume changes a by 0.28% and c by 0.44%.", "The integral of the spin density's size, which is 0.16 μB per atom, changes by −6.05% when squeezed and by +5.49% when stretched, so d ln m/d ln V is 2.88.", "The remaining notes are on the crystal's structure and ground state.", "The magnetic order is undecided, since the lowest states are too close to rank with confidence. Only some starts reach its moments, and DFT often gives such a metal moments that the real one lacks, so this one's may not be real."]}, "run_times": {"this_property": ["Our DFT code, r²SCAN relaxation in a fixed cell, 6 runs (8 atoms, 512 k-points, spin-polarised, 1 step): 8 to 39 s each on 16 vCPUs, summing to 89 s."]}}